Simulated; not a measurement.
{"material": "amorphous Si₆₉Y₃₁ oxynitride with 20% N", "nominal_atomic_percent": {"N": 12.53, "O": 50.12, "Si": 25.77, "Y": 11.58}, "how_its_cells_were_made": "The learned potential PET-MAD-S 1.6 cooled 6 melts of about 100 atoms (starting temperature 3600 to 4200 K) at 80 to 92 K/ps, with its pressure corrected to DFT's, to 45% of their starting temperature, and then to 300 K in a few ps. VASP, in r²SCAN+rVV10 without spin, then relaxed each glass's atoms and volume at 0 K. Springs kept the hot anions from pairing. So fast a quench leaves more disorder than a real glass has, and the composition may really crystallise or unmix.", "cell": "Number 3 of 6. One cell's values scatter about the glass's.", "atoms_in_the_cell": {"N": 12, "O": 50, "Si": 25, "Y": 12}, "structure": {"method": "A learned potential's quench, last relaxed in r²SCAN+rVV10 by our DFT code.", "cubic_cell_side_angstrom": 10.909, "positions_angstrom": {"N": [[3.58, 7.59, 7.37], [10.05, 7.13, 3.21], [8.5, 7.84, 0.96], [9.09, 0.77, 4.33], [7.34, 9.95, 9.69], [3.94, 2.92, 7.18], [2.0, 3.53, 5.25], [1.78, 8.43, 3.5], [10.69, 4.7, 4.55], [1.28, 1.68, 6.97], [8.46, 5.52, 5.16], [6.33, 4.62, 6.75]], "O": [[2.46, 10.61, 1.85], [7.19, 3.35, 0.86], [4.09, 4.8, 1.04], [7.93, 6.48, 7.7], [10.22, 6.25, 9.42], [1.2, 8.3, 9.45], [5.41, 9.79, 0.72], [2.76, 10.06, 7.08], [1.77, 6.3, 5.71], [6.37, 0.31, 3.81], [10.4, 9.36, 2.38], [8.86, 0.92, 8.73], [9.52, 3.43, 6.84], [0.72, 1.66, 10.55], [5.22, 9.73, 6.53], [4.86, 9.28, 8.99], [3.41, 7.18, 1.7], [7.41, 2.71, 3.57], [1.47, 4.07, 8.07], [7.09, 1.58, 6.09], [1.56, 5.89, 0.24], [7.97, 5.65, 10.83], [0.21, 1.83, 2.2], [6.35, 6.3, 1.97], [3.66, 6.3, 9.89], [3.9, 7.13, 4.45], [4.73, 2.43, 1.68], [8.68, 3.5, 9.52], [6.23, 4.37, 9.43], [3.09, 0.92, 8.82], [3.96, 2.94, 10.03], [2.01, 5.65, 3.28], [5.77, 1.53, 8.59], [2.25, 3.12, 1.19], [10.05, 9.84, 10.19], [0.6, 10.61, 8.36], [8.95, 0.72, 0.59], [1.64, 0.11, 4.29], [10.38, 5.99, 6.97], [10.53, 3.78, 0.62], [4.92, 3.87, 4.52], [4.07, 9.83, 3.69], [7.87, 9.72, 5.9], [8.11, 9.09, 3.52], [6.26, 7.16, 5.78], [10.36, 9.24, 4.96], [8.95, 4.86, 2.43], [9.86, 8.41, 7.98], [3.94, 5.34, 6.56], [6.19, 7.53, 10.4]], "Si": [[4.84, 4.03, 6.11], [2.49, 10.03, 3.39], [0.13, 8.46, 3.71], [8.93, 10.04, 4.74], [2.79, 7.08, 3.2], [4.05, 9.18, 7.53], [7.16, 6.88, 0.71], [3.77, 3.24, 0.67], [7.2, 5.96, 6.2], [4.25, 2.08, 8.65], [3.35, 6.72, 5.98], [9.02, 8.35, 2.39], [5.96, 9.21, 10.25], [1.46, 4.99, 4.7], [8.67, 10.86, 10.08], [0.01, 9.21, 8.94], [9.44, 5.6, 3.75], [9.79, 4.79, 6.02], [3.15, 6.08, 0.51], [9.5, 6.81, 8.09], [1.96, 0.37, 7.76], [7.49, 4.15, 10.41], [2.21, 3.14, 6.88], [0.76, 2.7, 0.9], [7.44, 1.37, 4.51]], "Y": [[5.38, 6.2, 8.51], [5.96, 4.22, 2.67], [0.42, 10.78, 0.94], [6.89, 10.71, 7.6], [4.87, 0.3, 2.13], [10.19, 5.95, 0.67], [8.89, 2.49, 1.96], [7.37, 2.97, 7.79], [5.96, 9.01, 4.65], [0.48, 1.77, 4.74], [1.67, 6.28, 8.79], [10.61, 2.5, 8.7]]}}, "density": {"method": "The volume that VASP's r²SCAN+rVV10 gave after the learned potential's quench.", "known_error": "It was 4% from the measured density (root mean square) in 45 oxide glasses and dense films.", "g_per_cm3": 3.5}, "thermal_conductivity": {"method": "Calculated by the harmonic theory of Allen and Feldman, in r²SCAN+rVV10 without spin, by our plane-wave PAW DFT code. That relaxed the cell's atoms again at its volume, to 0.003 eV/Å, and found its force constants by perturbation theory, at 500 eV and Γ. They were interpolated to 4×4×4 wavevectors, with the long-ranged forces of the Born charges. A mode's diffusivity sums its couplings to the others by the heat flux, and we gave that sum's delta function a Gaussian's standard deviation of 1.4 meV, which is four spacings of the lower half of the modes. The modes have Bose–Einstein statistics, and the structure is frozen at every temperature. Anharmonicity, the long free paths of sound waves, any electrons' heat and a film's interfaces are left out.", "known_error": "It usually reads low, and it failed its check on films. For about 55 bulk oxide glasses at room temperature, it gave a median 0.8 of the measured value, and 0.65 to 1.1 for eight in ten. About a quarter of those were measured as diffusivities, which we multiplied by our own heat capacities. For 19 oxide and nitride films the median was 0.8 too, but that range was 0.5 to 1.6, and it predicted the changes between one laboratory's films no better than assuming none. In–Zn and In–Ga–Zn oxides read 0.45 to 0.75, and no oxide of Hf or Zr could be checked. Other temperatures are nearly unchecked, and the cold values can be much lower still, as Si₃N₄'s was at 100 K.", "at_300_k_w_per_m_k": 0.766, "along_x_y_and_z_at_300_k_w_per_m_k": [0.841, 0.782, 0.676], "by_temperature_w_per_m_k": {"100 K": 0.392, "150 K": 0.537, "200 K": 0.637, "250 K": 0.711, "300 K": 0.766, "400 K": 0.843, "500 K": 0.89, "600 K": 0.921}}, "dielectric_response": {"method": "Perturbation theory in r²SCAN+rVV10 by our DFT code, on a shifted 2×2×2 mesh, with the ions' part from the harmonic modes at Γ. One soft mode can dominate that part in a cell.", "known_error": "These weren't themselves checked against measurements. In 356 oxide cells both constants were a median 2% above those of a method in VASP, whose static constant erred by about 25% against measured oxides. That one was 1.6 to 1.8 times too high for five of nine films with much La or Zr, and only 0.4 to 0.6 of the four highest measured constants, those of Nb₂O₅, SrTa₂O₆, LaLuO₃ and a bismuth borate.", "electronic_dielectric_constant": 3.1, "static_dielectric_constant": 10.1, "mean_born_charges_e": {"N": -2.24, "O": -1.95, "Si": 3.2, "Y": 3.71}}, "run_times": ["r²SCAN+rVV10 relaxation, perturbation theory with a field and Allen–Feldman sums in our DFT code (99 atoms): 394 s on 16 vCPUs (AMD EPYC)."]}